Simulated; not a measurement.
{"formula": "Ba2FePtO6", "space_group": "R-3m", "property": "magnetic ground state among collinear orders", "method": {"name": "r²SCAN+U (U = 2.5 eV on Fe)", "program": "dft", "known_error": "On oxides and halides with a U in our tests, it told rightly whether a magnet has a net moment or is an antiferromagnet in 158 of 184, missed measured ordered moments by 0.3 μB on average, and gave an order to 10 of 11 that really have none. Its competing phases and elements may have used any of our builds. Put on one zero, their energies agreed within 0.13 meV per atom in nine of ten, but about one magnetic run in fifty ended in another state."}, "notes": ["The moments are spins alone, and a site's is that within a sphere whose radius is about 0.4 of its atom's shortest bond.", "A label such as Pt1 counts that element's sites, in the structure's order.", "The values with spin–orbit coupling rest on a further run, with no atom moved and the spins started along c. All the others leave it out.", "The magnetic orders were compared without spin–orbit coupling, which is strong on Pt, and can change which is lowest."], "caution": "Some of these results are doubtful; see the notes after them.", "values": {"magnetic_order": "ferrimagnetic", "kind_of_order_is_decided_in_this_method": false, "net_moment_μB_per_formula_unit": 1.0, "magnetisation_T": 0.085, "site_moments_μB": {"Fe": [3.83, -3.83], "Pt1": 0.25, "Pt2": 0.36, "O1": [0.2, 0.02], "O2": [0.18, -0.03]}, "spin_polarisation_at_fermi_level_percent": -97, "whole_band_gap_of_the_insulating_spin_eV": 2.15, "with_spin_orbit": {"sizes_of_spin_moments_μB": {"Fe": 3.82, "Pt": {"from": 0.15, "to": 0.27}, "O": {"from": 0.02, "to": 0.16}}, "net_spin_moment_μB_per_formula_unit": 0.66}, "without_it_on_the_same_k_points": {"sizes_of_spin_moments_μB": {"Fe": 3.82, "Pt": {"from": 0.25, "to": 0.36}, "O": {"from": 0.02, "to": 0.2}}, "net_spin_moment_μB_per_formula_unit": 1.0}, "list_of_orders": [{"order": "the ground state's order (spins opposed in half of the Fe–Pt1 pairs at 3.93 Å and all of the Fe–Fe pairs at 5.35 Å)", "energy_meV_per_magnetic_atom": -5.0}, {"order": "spins opposed in half of the Fe–Pt1 pairs at 3.93 Å and 3/4 of the Fe–Fe pairs at 5.35 Å", "energy_meV_per_magnetic_atom": -3.9}, {"order": "parallel spins on Fe and Pt1 with Pt2 opposed", "energy_meV_per_magnetic_atom": 0}]}, "structure": {"cell": {"a": 5.767, "c": 28.607}, "sites": [["Ba", "6c", 0, 0, 0.1279], ["Ba", "6c", 0, 0, 0.2856], ["Fe", "6c", 0, 0, 0.4059], ["Pt", "3a", 0, 0, 0], ["Pt", "3b", 0, 0, 0.5], ["O", "18h", 0.154, 0.846, 0.4567], ["O", "18h", 0.1635, 0.8365, 0.0402]], "relaxed_in": "r²SCAN+U (U = 2.5 eV on Fe)", "starting_structure": "a calculated one from the Alexandria database"}, "ground_state": {"method": "r²SCAN+U", "program": "dft", "energy_above_hull_meV_per_atom": 10}, "notes_on_the_results": {"notes": ["By their coarse meshes of k-points, the list's energies can be several meV off.", "The polarisation is averaged over about 0.1 eV, and is negative since it favours the minority spin.", "The magnetic order is undecided, since the lowest states are too close to rank with confidence. One of them has opposed spins and no net moment, and the values are for another. Spins are opposed in half of the Fe–Pt1 pairs at 3.92 Å and in all of the Fe–Fe pairs at 5.32 Å. The pairs that O bridges at over 140° are Fe–O–Pt at 3.92 Å (174°), half opposed.", "This is the lowest state found from 21 collinear starts. The list's distances and energies, per magnetic atom, are from rougher runs with fewer k-points, on the structure relaxed from parallel spins. With the two compared states relaxed and with the full k-points, this state lies 8.2 meV per magnetic atom below the state whose large Fe and Pt spins are parallel. The list leaves out further states, from +5.7 up. The atoms that count as magnetic here are all of the Fe and half of the Pt.", "In its magnetic order, a distortion shifts atoms by up to 0.03 Å, which is averaged out in the structure that is given.", "The electrons with a U may settle in several states, and this is the lowest that a search found in this cell.", "It is a half-metal, with its gap in the majority spin.", "The crystal comes out as a metal with its U, which suits insulators: a U favours moments, and an order of charges or orbitals that would open a gap can be missed.", "Spin–orbit coupling takes the ground state's density of states at the Fermi level from 0.33 to 0.49 per eV per atom."]}}